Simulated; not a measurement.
{"formula": "Tm2Rh3Ge5", "space_group": "C2/c", "property": "plasma frequency and Fermi velocity", "method": {"name": "r²SCAN", "program": "Our DFT code and BoltzTraP2 26.3.1", "known_error": "In our tests on 28 metals, its plasma frequencies missed the measured ones by 13% in the median and were mostly too high, most of all in the magnets Fe and FeSn, at 1.7 and 2.6 times the measured."}, "notes": ["BoltzTraP2 interpolated the bands from 3682 irreducible k-points. The sums over the Fermi surface are at 300 K, without spin–orbit coupling. The plasma frequency is Drude's, unscreened. All electrons are taken to have one mean free path λ, which isn't calculated. Correlations that make electrons heavier are left out.", "The remaining notes are on the crystal's structure and ground state.", "Tm is calculated as trivalent, with its 4f electrons held in the core, so their moment and levels are left out. Its PAW file is pslibrary's, regenerated with an added f projector that was set by agreement with VASP."], "structure": {"cell": {"a": 11.566, "b": 11.815, "c": 5.864, "beta": 119.66}, "sites": [["Tm", "8f", 0.227, 0.1362, 0.2268], ["Rh", "4e", 0, 0.5007, 0.25], ["Rh", "8f", 0.1068, 0.1433, 0.6111], ["Ge", "4e", 0, 0.0027, 0.25], ["Ge", "4e", 0, 0.2797, 0.25], ["Ge", "4e", 0, 0.7169, 0.25], ["Ge", "8f", 0.1653, 0.4036, 0.1654]], "relaxed_in": "r²SCAN", "starting_structure": "a calculated one from the Materials Project"}, "values": {"plasma_frequency_eV": 2.6, "rms_fermi_velocity_1e5_m_per_s": 3.43, "resistivity_times_mean_free_path_1e-16_ohm_m2": 27.6, "lowest_plasma_frequency_eV": 2.33, "highest_plasma_frequency_eV": 2.81, "resistivity_times_mean_free_path_along_best_axis_1e-16_ohm_m2": 24.5, "resistivity_times_mean_free_path_along_worst_axis_1e-16_ohm_m2": 35.1}, "ground_state": {"method": "r²SCAN", "program": "our DFT code", "energy_above_hull_meV_per_atom": 21, "magnetic_order_without_4f_moments": "none"}, "notes_on_the_results": {"notes": ["The plasma frequency is 2.81 eV at 2° from c, 2.62 along b and 2.33 at 2° from the normal to the bc plane, with a root mean square of 2.60. On their own k-mesh, these sums have 0.38 states per eV and atom at the Fermi level.", "The resistivity times λ is 24.5 × 10⁻¹⁶ Ω m² along c, 25.4 along b and 35.1 normal to the bc plane, with a harmonic mean of 27.6."]}, "run_times": {"this_property": ["Our DFT code, r²SCAN single point with band energies, 13 runs (20 atoms, 144 k-points): from 30 s (bands at 72 k-points) to 2.7 min (bands at 921 k-points) on 16 vCPUs, summing to 22 min.", "BoltzTraP2, band interpolation and Boltzmann transport, 4 runs (20 atoms, 7 bands): from 3 s (72 irreducible k-points) to 11 s (1,371 irreducible k-points) on 4 vCPUs (AMD EPYC), summing to 21 s.", "BoltzTraP2, band interpolation and Boltzmann transport (20 atoms, 7 bands, 3,682 irreducible k-points): 30 s on 32 vCPUs (AMD EPYC).", "Together these used 6.1 vCPU-hours."]}}